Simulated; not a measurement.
{"formula": "MgAl5S8", "space_group": "F-43m", "property": "orbital make-up of the electronic states", "method": {"name": "r²SCAN, with Löwdin's projections of the states", "program": "our DFT code", "known_error": "In our tests on 61 crystals, our DFT code and VASP agreed within 0.05 eV on a centre and 1 point on a share nine times in ten, but another choice of orbitals often changes a share by 10 to 60% of itself, and typically moves a centre by 0.1 eV, or by 0.3 for an early metal's d and 0.7 for a metal's p."}, "notes": ["Our DFT code projects the states on free atoms' orbitals, made orthogonal by Löwdin's method, and our own script averages over energy, so counts and shares are approximate.", "A shell's centre is the mean energy of the middle 80% of its filled states, over all its element's atoms, and its marks are the means around their 10% and 90% points. Its count includes its share of the bonds, so a formally empty shell has one too.", "Energies are from the Fermi level, and states are counted down to −17 eV. A shell may have gaps between its marks, so its centre is a mean and needn't be a level. Weight in a distant band can pull a mark far out, and the centre too.", "Densities of states are of both spins, and are converged to about 5%, except beside narrow peaks and in dips. Those at the Fermi level are averaged over about 0.1 eV, so beside a steep edge they take in its tail."], "caution": "Some of these results are doubtful; see the notes after them.", "structure": {"cell": {"a": 10.106}, "sites": [["Mg", "4a", 0, 0, 0], ["Al", "4c", 0.25, 0.25, 0.25], ["Al", "16e", 0.6279, 0.6279, 0.6279], ["S", "16e", 0.3827, 0.3827, 0.3827], ["S", "16e", 0.8642, 0.8642, 0.8642]], "relaxed_in": "r²SCAN", "starting_structure": "a calculated one from the Alexandria database"}, "values": {"filled_shells": {"Al 3p": {"electrons_per_atom": 1.6, "centre_eV": null, "lower_mark_eV": null, "upper_mark_eV": -4.5}, "S 3p": {"electrons_per_atom": 4.8, "centre_eV": -5.75, "lower_mark_eV": -8.5, "upper_mark_eV": -3.9}}, "states_at_the_fermi_level_per_eV_per_atom": 0.17, "mean_states_per_eV_per_atom_in_ranges_from_the_fermi_level": {"−1.5 to 0 eV": 0.048, "−0.3 to 0 eV": 0.14, "0 to 0.3 eV": 0.21, "0 to 1.5 eV": 0.3}, "shares_at_the_fermi_level_percent": {"Al 3p": 23, "S 3p": 16, "the rest": 61}, "states_at_the_fermi_level_per_eV_per_atom_of_its_element": {"Al 3p": 0.11, "S 3p": 0.047}}, "ground_state": {"method": "r²SCAN", "program": "our DFT code", "energy_above_hull_meV_per_atom": 76, "magnetic_order": "none"}, "notes_on_the_results": {"notes": ["Part of Al 3p lies far down, among the s bands, which pull its lower mark down to −16.1 eV, and can pull its centre too, which comes out at −9.27 eV, so neither is given as a value.", "Within 1.5 eV of the Fermi level the density of states, per eV and atom and averaged over about 0.1 eV, is highest (0.47) at the upper end of that range. Unaveraged, it is under 0.002, as in a gap or a very light band, from about −3.58 to −0.83 eV.", "The rest of the states lies in shells that aren't named, such as most elements' outer s, or in no orbital, as between the atoms. At the Fermi level it is so large that the named shells are a poor description. Most metals' empty p shells aren't projected on, so their neighbours' counts and shares take in part of that weight.", "The remaining notes are on the crystal's structure and ground state.", "The ground state's Fermi level lies about 0.8 eV above a gap of about 2.7 eV, with 1 electron between them for every 14 atoms."]}, "run_times": {"this_property": ["Our DFT code, r²SCAN single point with density of states (14 atoms, 6×6×6 k-mesh, 11×11×11 k-mesh for the density of states): 7 s on 16 vCPUs (AMD EPYC)."]}}